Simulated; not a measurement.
{"formula": "PdC4N2H6Br2", "space_group": "P2_1/c", "property": "band gap", "method": {"name": "HSE06, without phonons or spin–orbit coupling, but for the values that name the coupling", "program": "dft", "known_error": ""}, "notes": ["HSE06's band edges were sought on its k-mesh, at points where the ground state's bands lie at or near their edges, and where its own levels pointed to a narrower gap. So a place that symmetry doesn't fix is usually taken from those bands, and is only rough.", "Coordinates of k are in the reciprocal axes of the conventional cell."], "values": {"band_gap_eV": 3.62, "gap_type": "direct", "valence_top_at": "near k = (0.15, 0, 0.3)", "conduction_bottom_at": "near k = (0.15, 0, 0.3)", "least_direct_gap_eV": 3.62, "band_gap_with_spin_orbit_eV": 3.55}, "structure": {"cell": {"a": 5.136, "b": 11.886, "c": 7.007, "beta": 89.96}, "sites": [["Pd", "2a", 0, 0, 0], ["C", "4e", 0.3754, 0.1321, 0.6025], ["C", "4e", 0.4278, 0.5902, 0.7709], ["N", "4e", 0.2695, 0.5552, 0.6715], ["H", "4e", 0.2803, 0.2061, 0.6638], ["H", "4e", 0.2289, 0.067, 0.579], ["H", "4e", 0.4654, 0.1548, 0.4664], ["Br", "4e", 0.1107, 0.6486, 0.2732]], "relaxed_in": "r²SCAN+rVV10", "starting_structure": "a measured one from the Crystallography Open Database"}, "ground_state": {"method": "r²SCAN+rVV10", "program": "dft", "energy_above_hull_meV_per_atom": 275, "band_gap_eV": 2.4, "magnetic_order": "none"}, "notes_on_the_results": {"notes": ["The gap with spin–orbit coupling is HSE06's, less the 0.07 eV that the coupling takes from the gap in r²SCAN on this structure."]}, "run_times": {"this_property": ["HSE06 single point with band energies (30 atoms, 24 k-points, bands at 6 k-points): 39 s on 32 vCPUs (Intel Xeon).", "r²SCAN single point (30 atoms, 24 k-points): 9 s on 4 vCPUs (AMD EPYC).", "r²SCAN single point (30 atoms, 108 k-points): 10 s on 16 vCPUs (AMD EPYC).", "r²SCAN single point with band energies, 3 runs (30 atoms, 24 k-points): from 6 s (bands at 17 k-points) to 10 s (bands at 79 k-points) on 16 vCPUs (AMD EPYC), summing to 23 s.", "r²SCAN+SOC single point with band energies (30 atoms, 24 k-points, with a search for the band edges over many further k-points): 17 s on 16 vCPUs (AMD EPYC).", "Together these used 35 vCPU-minutes.", "Of these, the runs added for a study of the band edges with spin–orbit coupling (methods run: r²SCAN, r²SCAN+SOC) used 14 vCPU-minutes.", "A calculation may also rest on runs that weren't added for it."]}}